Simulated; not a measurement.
{"title": "Diffusion of N through CoTi, as an interstitial", "series": ["Light impurities in CoTi, between the sites", "N in intermetallic compounds, between the sites"], "method": "Plane-wave PAW DFT in VASP 6.6.1, in a neutral periodic cell of the ideal crystal, of fixed size, with no spin–orbit coupling. The supercells have no spin, though PBEsol tested the guest's main structures for a moment. The learned potentials PET-OMat-S 1.0 and PET-MAD-S 1.6 proposed structures and shaped the optimiser's steps, and give none of the values. r²SCAN relaxed them with quicker settings: a coarse 2×2×2 k-mesh, a smearing of 0.2 eV, a cutoff of 400 eV, and softer PAW datasets, some with fewer semicore shells. Those also gave the guest's force constants, by central differences with the host held still. Its final energies are single points at 500 eV, with the recommended or harder datasets, on a 5×5×5 mesh in the coarse mesh's density (Harris's energy), extrapolated from a smearing of 0.1 eV to none. For those each structure was given any symmetry that it had within 0.1 Å, and stretched to those datasets' lattice, which was relaxed at 800 eV. r²SCAN+rVV10, PBEsol and RPBE gave single points at those structures on the coarse mesh, stretched to each one's own lattice (for r²SCAN+rVV10 only to first order, by the pressure), and take r²SCAN's correction for the mesh and its force constants. Each relaxed its own gases and elements.", "search": "Between them the potentials found 20 forms and tried 141 paths. r²SCAN's runs on those that could matter numbered 60 for single points, 3 for relaxations and 5 for searches for saddles. Each new saddle that converged was followed down to its ends. Twenty random cases were searched again, harder and from another seed but with the same potentials. They gave no path that was over 0.02 eV (1%) lower. The guest may push out a host atom that stays near, but the crystal has no other defect. In a real film, grain boundaries are often much faster than the lattice.", "definitions": "A migration barrier is the highest saddle of the lowest path found on which the guest can travel without end in those directions, over its lowest form. Directions are on the conventional cell's three axes. The diffusivity is a lone interstitial's, from harmonic transition-state theory for each hop found, summed over the crystal's network of them. It counts only the guest's own vibrations, and leaves out the host's, tunnelling, recrossing, expansion, melting and changes of phase. The theory fails where a barrier is under a few kT, and an error of 0.1 eV is 0.75 decades at 400 °C. The activation energy and D₀ are those of the tangent to ln D against 1/kT. The permeability is the interstitials' steady flux times a film's thickness, with 1 bar of each named gas on one side and no guest on the other. It assumes a dilute solution, surfaces in equilibrium with the gases, and that no compound of the guest forms, so under a reactive gas it's only a coefficient, to be scaled down to the guest's real activity. A relaxation volume is the defect's swelling of the crystal at a fixed shape: the rise in the cell's pressure times its volume, over the bulk modulus for an even scaling of the perfect crystal. A free crystal's can differ much where the crystal is anisotropic or its atoms shift under pressure, and a small one even in sign. The strain energy is roughly what the even swelling would release, and hasn't been taken off.", "known_errors": "The main method was set against measurements of B, C, N or O in compounds: 1 of its activation energies was off by 8% (0.17 eV too high). That had too few cases for a verdict. Any other quantity here is unchecked. In tests, a still finer mesh moved barriers by up to 0.04 eV (3%) in eight cases, harder datasets at 600 eV by up to 0.01 eV (1%) in six, and a self-consistent density by as much in five. The fine mesh's own correction can be 0.2 eV (about 10%), so the path that the coarse one chose may not be quite the lowest. The cell's size wasn't tested. Relaxation volumes come from the coarse mesh, and were up to 12% off for five interstitials, and probably about 20% for copper's vacancy, though one doubtful test gave 50%. A hop that seemed to lie well under the highest had only one single point, which can miss its top.", "doubts": ["Some of these results are doubtful; see the notes after them."], "host": {"name": "CoTi", "structure": "CsCl type", "space_group": "Pm-3m (221)", "r²SCAN lattice constants, Å": [2.954, 2.954, 2.954], "r²SCAN bulk modulus, under a uniform stretch with no relaxation, GPa": 197, "supercell": "108 sites, about 13 Å or more from their images", "formation energy, eV per atom": {"r²SCAN": -0.28, "PBEsol": -0.41, "RPBE": -0.35}, "r²SCAN mean Bader charges, e": {"Co": -1.3, "Ti": 1.3}}, "traps": "In r²SCAN, the Co vacancy binds this guest by 0.12 eV. Such traps lower the effective diffusivity, but not the steady permeation by interstitials.", "values": {"migration barrier in all three dimensions, eV": {"static": {"r²SCAN": 1.57, "PBEsol": 2.0, "RPBE": 1.87}, "with zero-point energies": {"r²SCAN": 1.53, "PBEsol": 1.96, "RPBE": 1.84}}, "agreement": "r²SCAN, r²SCAN+rVV10, PBEsol and RPBE put the lowest static barrier from 1.57 to 2.00 eV, a spread of 27% of r²SCAN's value.", "log₁₀ of the permeability, in atoms m⁻¹ s⁻¹": {"under N₂": {"100 °C": {"r²SCAN": 38.6, "PBEsol": 30.2, "RPBE": 22.0}, "400 °C": {"r²SCAN": 29.9, "PBEsol": 25.3, "RPBE": 20.7}, "800 °C": {"r²SCAN": 26.0, "PBEsol": 23.1, "RPBE": 20.2}}, "under NH₃ and H₂": {"100 °C": {"r²SCAN": 35.4, "PBEsol": 23.6, "RPBE": 20.9}, "400 °C": {"r²SCAN": 30.7, "PBEsol": 24.2, "RPBE": 22.7}, "800 °C": {"r²SCAN": 28.7, "PBEsol": 24.7, "RPBE": 23.7}}}}, "the lowest form, in r²SCAN": {"form": "The guest lies 1.48 Å from the nearest site, which is one of Co.", "guest's nearest atoms' distances, Å": {"Co": [1.9, 1.9], "Ti": [2.03, 2.03, 2.03, 2.03]}, "guest's Bader charge, e": -1.61, "guest's Bader volume, Å³": 9.3, "quanta of the guest's vibrations, meV": [70, 70, 75], "relaxation volume, Å³": 8.9, "strain energy of the fixed cell, eV": 0.04, "atoms around the guest (x y z from it, Å)": "Co 0.00 0.00 1.90; Co 0.00 0.00 -1.90; Ti -1.44 -1.44 0.00; Ti 1.44 1.44 0.00; Ti -1.44 1.44 0.00; Ti 1.44 -1.44 0.00; Co -3.04 0.00 -1.49; Co 0.00 -3.04 -1.49; Co -3.04 0.00 1.49; Co 0.00 -3.04 1.49; Co 3.04 0.00 -1.49; Co 0.00 3.04 -1.49; Co 3.04 0.00 1.49; Co 0.00 3.04 1.49"}, "the highest saddle for travel in all three dimensions, in r²SCAN": {"on a hop in which": "the guest moves 2.09 Å", "form": "The guest lies 1.14 Å from the nearest site, which is one of Co. Site with no atom of its own within 0.7 Å: Co (1.1 Å from the guest). An atom of Co (1.8 Å from the guest) lies off the sites, or shares one.", "guest's nearest atoms' distances, Å": {"Co": [1.84], "Ti": [1.9, 2.01, 2.01, 2.18]}, "guest's Bader charge, e": -1.54, "guest's Bader volume, Å³": 9.7, "quanta of the guest's vibrations across the path, meV": [58, 90], "relaxation volume, Å³": 13.5, "strain energy of the fixed cell, eV": 0.08, "atoms around the guest (x y z from it, Å)": "Co 1.00 1.25 0.91; Ti -1.23 -0.93 -1.11; Ti 1.72 -0.54 -0.88; Ti -0.80 -0.51 1.77; Ti -0.74 1.90 -0.79; Co 0.66 -2.38 0.57; Co -2.66 0.92 0.69; Co 0.50 0.98 -2.71; Ti 2.13 -0.64 2.02; Ti -0.78 2.36 2.03; Ti 2.09 2.34 -0.95; Co -2.57 -1.94 0.83; Co 0.46 -2.26 -2.46"}, "path": {"about": "These hops can be repeated without end, with any steps between forms that differ by under 0.35 Å, which are taken to have no barrier and aren't listed. Energies here are r²SCAN's with the quicker settings, which can be 0.1 eV or more off, over form A, which is the lowest. A form with no energy wasn't fully relaxed in DFT, and its shape may be a learned potential's.", "forms": {"A": {"energy, eV": 0.0, "form": "The guest lies 1.48 Å from the nearest site, which is one of Co.", "guest's nearest atoms' distances, Å": {"Co": [1.9, 1.9], "Ti": [2.03, 2.03, 2.03, 2.03]}}, "B": {"energy, eV": null, "form": "The guest lies 1.46 Å from the nearest site, which is one of Co.", "guest's nearest atoms' distances, Å": {"Co": [1.9, 1.9], "Ti": [2.01, 2.02, 2.03, 2.08]}}, "C": {"energy, eV": 0.11, "form": "The guest lies 1.47 Å from the nearest site, which is one of Co.", "guest's nearest atoms' distances, Å": {"Co": [1.9, 1.9], "Ti": [2.03, 2.03, 2.03, 2.04]}}, "D": {"energy, eV": null, "form": "The guest lies 1.47 Å from the nearest site, which is one of Co.", "guest's nearest atoms' distances, Å": {"Co": [1.91, 1.91], "Ti": [2.02, 2.02, 2.03, 2.04]}}, "E": {"energy, eV": null, "form": "The guest lies 1.46 Å from the nearest site, which is one of Co.", "guest's nearest atoms' distances, Å": {"Co": [1.89, 1.91], "Ti": [2.01, 2.02, 2.05, 2.06]}}}, "hops": [{"from": "A", "to": "B", "top, eV": null, "note": "No saddle was shown to join these forms. The path is a learned potential's or a straight one, which DFT checked only by single points."}, {"from": "B", "to": "C", "top, eV": null, "note": "No saddle was shown to join these forms. The path is a learned potential's or a straight one, which DFT checked only by single points."}, {"from": "C", "to": "D", "in which": "the guest moves 2.09 Å", "top, eV": 1.76}, {"from": "D", "to": "E", "top, eV": null, "note": "No saddle was shown to join these forms. The path is a learned potential's or a straight one, which DFT checked only by single points."}, {"from": "E", "to": "E", "top, eV": null, "note": "No saddle was shown to join these forms. The path is a learned potential's or a straight one, which DFT checked only by single points."}, {"from": "E", "to": "D", "top, eV": null, "note": "No saddle was shown to join these forms. The path is a learned potential's or a straight one, which DFT checked only by single points."}, {"from": "D", "to": "C", "in which": "the guest moves 2.09 Å", "top, eV": 1.76}, {"from": "C", "to": "B", "top, eV": null, "note": "No saddle was shown to join these forms. The path is a learned potential's or a straight one, which DFT checked only by single points."}, {"from": "B", "to": "A", "top, eV": null, "note": "No saddle was shown to join these forms. The path is a learned potential's or a straight one, which DFT checked only by single points."}]}, "notes_on_the_results": {"doubts": ["With spin, both r²SCAN and PBEsol make this crystal ferromagnetic, which may well be an error of theirs. These runs leave that out.", "With the highest saddle the whole cell distorts (its far half by 0.17 Å), so its energy may depend much on the cell's size."]}, "run_times": ["a perfect crystal, relaxed in r²SCAN in VASP, 4 runs (2 atoms): 70 to 251 s each on 32 vCPUs (AMD EPYC).", "a perfect crystal, relaxed in PBEsol in VASP, 3 runs (2 atoms): 37 to 151 s each on 32 vCPUs (AMD EPYC, Intel Xeon).", "a perfect crystal, relaxed in RPBE in VASP, 3 runs (2 atoms): 44 to 172 s each on 32 vCPUs (AMD EPYC, Intel Xeon).", "a perfect crystal, relaxed in r²SCAN+rVV10 in VASP, 3 runs (2 atoms): 136 to 262 s each on 32 vCPUs (AMD EPYC).", "a reference gas, relaxed in r²SCAN in VASP, with its vibrations, 3 runs (2 to 4 atoms): 197 to 542 s each on 16 vCPUs (AMD EPYC).", "a reference gas, relaxed in PBEsol in VASP, with its vibrations, 3 runs (2 to 4 atoms): 131 to 211 s each on 16 vCPUs (AMD EPYC).", "a reference gas, relaxed in RPBE in VASP, with its vibrations, 3 runs (2 to 4 atoms): 90 to 210 s each on 16 vCPUs (AMD EPYC).", "a reference gas, relaxed in r²SCAN+rVV10 in VASP, with its vibrations, 3 runs (2 to 4 atoms): 550 to 1,448 s each on 16 vCPUs (AMD EPYC).", "single points in r²SCAN and r²SCAN+rVV10 in VASP, with Bader charges by critic2, and r²SCAN's levels on the fine mesh, 6 runs (108 to 109 atoms): 5,205 to 21,415 s each on 32 vCPUs (AMD EPYC, Intel Xeon).", "a PBEsol single point in VASP, on the coarse mesh, 6 runs (108 to 109 atoms): 1,822 to 2,594 s each on 16 vCPUs (AMD EPYC).", "a RPBE single point in VASP, on the coarse mesh, 6 runs (108 to 109 atoms): 1,320 to 1,933 s each on 16 vCPUs (AMD EPYC, Intel Xeon).", "a search for forms and paths with the learned potential PET-OMat-S 1.0, which only proposes structures (109 atoms): 660 s on 8 vCPUs (Intel Xeon).", "a search for forms and paths with the learned potential PET-MAD-S 1.6, which only proposes structures (109 atoms): 2,486 s on 8 vCPUs (Intel Xeon).", "the choice of the next runs, with any further paths from the learned potential PET-OMat-S 1.0, 5 runs: 4 to 7 s each on 4 vCPUs (AMD EPYC).", "a r²SCAN single point in VASP, to screen a proposed structure, 60 runs (109 atoms): 1,123 to 3,274 s each on 16 vCPUs (AMD EPYC, Intel Xeon).", "a r²SCAN relaxation in VASP, with the guest's force constants, 3 runs (109 atoms): 3,780 to 7,488 s each on 32 vCPUs (AMD EPYC).", "a search for a saddle in VASP, with no result as it passed its time limit: 69,004 s on 32 vCPUs (Intel Xeon).", "a r²SCAN search for a saddle in VASP, with the guest's force constants and a descent to its ends, 4 runs (109 atoms): 14,693 to 38,010 s each on 32 vCPUs (AMD EPYC, Intel Xeon).", "the choice of the next runs, with any further paths from the learned potential PET-OMat-S 1.0, 6 runs: 7 to 450 s each on 16 vCPUs (AMD EPYC 9755, Intel Xeon 6975P-C).", "a learned potential's force constants, which shape the optimiser's steps, 2 runs (109 atoms): 42 to 56 s each on 16 vCPUs (AMD EPYC 9755).", "PBEsol single points in VASP, with and without spin, 2 runs (109 atoms): 3,996 to 4,516 s each on 16 vCPUs (AMD EPYC)."]}